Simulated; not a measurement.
{"formula": "C12H15ClN2OS", "space_group": "P-1", "property": "spin–orbit splittings at the band edges", "method": {"name": "r²SCAN with spin–orbit coupling", "program": "dft", "known_error": "In our tests on 11 semiconductors with no atom heavier than tellurium, r²SCAN's split-off energies were typically 5% under the measured ones (in Carrier and Wei, arXiv:cond-mat/0403409), while its gaps are usually too narrow, and its spin splittings have had only one test against measurement (Sakano et al., arXiv:1205.3005)."}, "notes": ["The bands, and so the gap, were made self-consistent with spin–orbit coupling, with no atom moved.", "The crystal has an inversion, which with time reversal keeps every level twofold, so no band's spins are split.", "Coordinates of k are in the reciprocal axes of the conventional cell.", "The remaining notes are on the crystal's structure and ground state.", "In a crystal of molecules, the gap in r²SCAN+rVV10 was typically 35 to 45% narrower than by G₀W₀ in our tests."], "structure": {"cell": {"a": 6.119, "b": 10.748, "c": 11.094, "alpha": 111.79, "beta": 98.16, "gamma": 101.17}, "sites": [["C", "2i", 0.0157, 0.0079, 0.3159], ["C", "2i", 0.0322, 0.4265, 0.3479], ["C", "2i", 0.1102, 0.8333, 0.1079], ["C", "2i", 0.0796, 0.3215, 0.3829], ["C", "2i", 0.0972, 0.7901, 0.6301], ["C", "2i", 0.1786, 0.8179, 0.2396], ["C", "2i", 0.1156, 0.2742, 0.9762], ["C", "2i", 0.1942, 0.5797, 0.6984], ["C", "2i", 0.295, 0.8249, 0.0294], ["C", "2i", 0.3239, 0.7931, 0.6759], ["C", "2i", 0.3727, 0.688, 0.7099], ["C", "2i", 0.4911, 0.8341, 0.3982], ["H", "2i", 0.0548, 0.8879, 0.4204], ["H", "2i", 0.1258, 0.7079, 0.2223], ["H", "2i", 0.1694, 0.5134, 0.3588], ["H", "2i", 0.09, 0.3788, 1.0101], ["H", "2i", 0.2381, 0.8391, 0.9389], ["H", "2i", 0.1753, 0.2559, 0.0639], ["H", "2i", 0.255, 0.3255, 0.4216], ["H", "2i", 0.3256, 0.7219, -0.0002], ["H", "2i", 0.2478, 0.2696, 0.9194], ["H", "2i", 0.3228, 0.1319, 0.5741], ["H", "2i", 0.456, 0.9027, 0.0876], ["H", "2i", 0.424, 0.8865, 0.4841], ["H", "2i", 0.4355, 0.7214, 0.3686], ["H", "2i", 0.461, 0.8809, 0.6885], ["H", "2i", 0.4519, 0.3076, 0.2516], ["O", "2i", 0.4183, 0.8677, 0.2894], ["N", "2i", 0.0501, 0.898, 0.5972], ["N", "2i", 0.0553, 0.8935, 0.3296], ["S", "2i", 0.0628, 1.0088, 0.1625], ["Cl", "2i", 0.2577, 0.4496, 0.7436]], "relaxed_in": "r²SCAN+rVV10", "starting_structure": "a measured one from the Crystallography Open Database"}, "values": {"r²SCAN_gap_without_the_coupling_eV": 4.11, "r²SCAN_gap_with_the_coupling_eV": 4.11, "valence_top_at": "zone-boundary point k = (0.5, −0.5, 0)", "conduction_bottom_at": "zone-boundary point k = (0, 0.5, 0)", "valence_spin_splitting_meV": 0, "valence_spin_splitting_coefficient_α_eV_Å": 0, "conduction_spin_splitting_meV": 0, "conduction_spin_splitting_coefficient_α_eV_Å": 0}, "ground_state": {"method": "r²SCAN+rVV10", "program": "dft", "energy_above_hull_meV_per_atom": 219, "magnetic_order": "none"}, "notes_on_the_results": {"notes": ["Without the coupling, neither edge is a threefold level that lies clear of the other bands, so no split-off energy is given."]}, "run_times": {"this_property": ["r²SCAN single point, 2 runs (64 atoms): 12 s (16 k-points) and 42 s (72 k-points) on 16 vCPUs (Intel Xeon).", "r²SCAN single point with band energies, 2 runs (64 atoms, 16 k-points): 18 s (bands at 23 k-points) and 32 s (bands at 54 k-points) on 16 vCPUs (Intel Xeon).", "r²SCAN+SOC single point with band energies (64 atoms, 16 k-points, with a search for the band edges over many further k-points): 41 s on 16 vCPUs (Intel Xeon).", "Together these used 39 vCPU-minutes."]}}